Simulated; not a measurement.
{"title": "Ga(CH₃)₂* + H* → GaCH₃* + CH₄(g), at two bonded surface atoms (Al–H and N–Ga(CH₃)₂) on AlN(10-10)", "sort": "elimination from an adsorbed fragment", "process": "epitaxy on AlN from the vapour, or its doping, pretreatment or contamination", "equation": "Ga(CH₃)₂* + H* → GaCH₃* + CH₄(g)", "surface": "AlN(10-10): the unreconstructed m-plane. It is clean but for the reacting site. The site is two bonded surface atoms (Al and N), of which the first bears H and the second Ga(CH₃)₂. In the equation, * marks a group on the surface.", "series": [{"series": "elimination from an adsorbed fragment, as the crystal changes (reaction: Ga(CH₃)₂* + H* → GaCH₃* + CH₄(g); face: (10-10); cover of the other sites: none; site: two bonded surface atoms; group's atom: the anion)", "what_changes": "the crystal", "here": "AlN, at two bonded surface atoms (Al–H and N–Ga(CH₃)₂)"}, {"series": "elimination from an adsorbed fragment, as the reaction changes (crystal: AlN; face: (10-10); cover of the other sites: none; site: two bonded surface atoms; group's atom: the anion)", "what_changes": "the reaction", "here": "Ga(CH₃)₂* + H* → GaCH₃* + CH₄(g), at two bonded surface atoms (Al–H and N–Ga(CH₃)₂)"}], "method": {"slab": "The slab has 6 atomic layers, and was built at the bulk's r²SCAN+rVV10 lattice constants. Its lowest two layers are held, as is the underside's ending of H. The top's reconstruction and cover were chosen, and weren't tested against others. For this record DFT relaxed all but the 48 held atoms of the slab's 122 (Al₄₈GaC₂H₂₃N₄₈), in a periodic cell of 12.42 by 9.95 Å at 90° (1.23 nm²) that is 25 Å high.", "dft": "Plane-wave PAW DFT in our DFT code, with a cutoff of 510 eV (around which the plane waves fade out), a 2×2 mesh of k-points shifted from Γ by 0.5 and 0.5 of a step, Gaussian smearing of 0.02 eV and a dipole correction. Each gas is one molecule in a box, at the same cutoff. Structures were converged on r²SCAN+rVV10's own forces, to 0.03 eV/Å unless a doubt says otherwise, by our optimiser, in which a learned potential only chooses the next point. Each energy is then a single point with a search for lower electronic states, magnetic ones included. The values in HSE06-D3(BJ), rev-vdW-DF2, RPBE and ωB97M-V are such single points on r²SCAN+rVV10's structures, and not those methods' own minima or saddles. RPBE has no dispersion term, so can put a state that dispersion binds, as it does a large adsorbed molecule, far too high.", "search": "Paths were searched with the potential PET-MAD (PET-MAD-S 1.6, learned from r²SCAN without spin), with D3(BJ) added. From 2 choices of reacting atoms it relaxed 112 poses with the bonds half made, tried to climb from 16 of them to saddles, and drove the bonds from 10 other starts, and found 8 paths, repeats included. 3 of the lowest paths were then tried in DFT. The record gives one that runs downhill from the gas if there is one, and otherwise the lowest, preferring those without side reactions. Each saddle has a negative curvature in DFT, and was followed down on both sides. A lower path, or another reaction altogether, may exist.", "zero_point_terms": "They are harmonic, from the vibrations of 14 atoms at and around the reacting bonds, with all the others held. Each is for r²SCAN+rVV10's own states, and needn't suit a method whose value is between others."}, "known_errors": ["This sort of step hasn't been checked against measurements. Where 17 of our saddles' energies from the gas were set against experiments, mostly for small molecules on silicon and metals, r²SCAN+rVV10 was off by 0.38 eV on average (70% of their mean size), and too low in 16. On the same structures the error was 0.30 eV (55%) in rev-vdW-DF2, 0.28 eV (51%) in RPBE.", "In 94 random steps of this kind, a second search with two to four times the tries found a path more than 0.1 eV lower, or one with no barrier, in 6, where barriers averaged 1.0 eV. Six slower ones hadn't ended, and neither search can find a mechanism that wasn't among its routes.", "On our structures, mostly of non-metals, VASP's single points repeated 133 of r²SCAN+rVV10's barriers to 0.008 eV on average (1% of their mean size), and 159 reaction energies to 0.012 eV (1%). A finer k-mesh moved such values by under 0.01 eV on average (under 1%), and by 0.17 eV at most.", "Energies are electronic ones, extrapolated to no smearing, with no zero-point, thermal or entropy terms and no spin–orbit coupling. They hold for this slab and coverage, and the slab's size wasn't varied for this case."], "doubts": ["Some of these results are doubtful; see the notes after them."], "reacting_bonds": {"site_and_mechanism": "the group's CH₃ leaves with the other site's H", "bonds_to_form": ["C115–H113"], "bonds_to_break": ["Ga114–C115", "Al2–H113"]}, "outcome": "Two saddles were found on the path.", "values": [{"quantity": "barrier", "definition": "The energy of saddle 2 less that of intermediate 1. It's the path's largest rise from a minimum to a later saddle.", "eV": {"r²SCAN+rVV10": 1.61, "HSE06-D3(BJ)": 1.67, "rev-vdW-DF2": 1.48, "RPBE": 1.56, "ωB97M-V": 1.9}, "agreement": "The slab's 4 methods with dispersion span 0.42 eV, or 26% of r²SCAN+rVV10's value.", "zero_point_term_to_add_eV": {"r²SCAN+rVV10": -0.07}}, {"quantity": "reverse barrier", "definition": "The energy of saddle 2 less that of the path's end. It's the largest such rise on the way back from the path's end.", "eV": {"r²SCAN+rVV10": 0.88, "HSE06-D3(BJ)": 0.92, "rev-vdW-DF2": 0.89, "RPBE": 0.96, "ωB97M-V": 1.15}, "agreement": "The slab's 4 methods with dispersion span 0.27 eV, or 31% of r²SCAN+rVV10's value.", "zero_point_term_to_add_eV": {"r²SCAN+rVV10": -0.14}}, {"quantity": "reaction energy", "definition": "The energy of the products apart less that of the surface before the step. It's negative where the step releases energy. The surface after was relaxed from this path's end, and may not be in its lowest form.", "eV": {"r²SCAN+rVV10": 0.9, "HSE06-D3(BJ)": 0.97, "rev-vdW-DF2": 0.71, "RPBE": 0.38, "ωB97M-V": 0.93}, "agreement": "The slab's 4 methods with dispersion agree on the sign, and span 0.26 eV, or 29% of r²SCAN+rVV10's value. RPBE, without dispersion, has the same sign as r²SCAN+rVV10.", "zero_point_term_to_add_eV": {"r²SCAN+rVV10": 0.01}}, {"quantity": "reaction energy to the lowest product found", "definition": "The same equation's energy, to the lowest product of a separate search over sites and conformers, which a learned potential proposed and DFT relaxed. No path to that product was calculated. This case's series take this value. Its route or site, before it relaxed: the group's CH₃ leaves with the other site's H. In it Al2 is bonded to N6, N23 and N22; Ga114 is bonded to C119, N6 and Al10.", "eV": {"r²SCAN+rVV10": 0.51, "HSE06-D3(BJ)": 0.54, "rev-vdW-DF2": 0.28, "RPBE": -0.15, "ωB97M-V": 0.51}, "agreement": "The slab's 4 methods with dispersion agree on the sign, and span 0.26 eV, or 51% of r²SCAN+rVV10's value. RPBE, without dispersion, has the opposite sign to r²SCAN+rVV10."}, {"quantity": "reaction energy before anything leaves", "definition": "The energy of the path's end less that of the surface before the step.", "eV": {"r²SCAN+rVV10": 0.53, "HSE06-D3(BJ)": 0.54, "rev-vdW-DF2": 0.42, "RPBE": 0.48, "ωB97M-V": 0.54}, "agreement": "The slab's 4 methods with dispersion agree on the sign, and span 0.12 eV, or 23% of r²SCAN+rVV10's value. RPBE, without dispersion, has the same sign as r²SCAN+rVV10.", "zero_point_term_to_add_eV": {"r²SCAN+rVV10": 0.06}}, {"quantity": "desorption energy of what leaves", "definition": "The energy of the products apart less that of the path's end. It includes the surface's relaxation afterwards, and no barrier to it was searched for.", "eV": {"r²SCAN+rVV10": 0.37, "HSE06-D3(BJ)": 0.43, "rev-vdW-DF2": 0.29, "RPBE": -0.1, "ωB97M-V": 0.39}, "agreement": "The slab's 4 methods with dispersion agree on the sign, and span 0.14 eV, or 38% of r²SCAN+rVV10's value. RPBE, without dispersion, has the opposite sign to r²SCAN+rVV10.", "zero_point_term_to_add_eV": {"r²SCAN+rVV10": -0.05}}], "rate_constants": {"about": "log₁₀ of rates in s⁻¹ over one saddle at one site, by harmonic transition-state theory. Each takes its method's energies, and r²SCAN+rVV10's quantum vibrations of the atoms that the zero-point terms cover, with those under 50 cm⁻¹ raised to that. The spread is that of the methods with dispersion. It isn't the whole error, since tunnelling, other paths, anharmonic motion and the other atoms' entropy are left out. None is given where a barrier is too low for the theory, or from a molecule that the method binds by under 3kT. They haven't been checked against measurements, and aren't rates of growth or etching.", "tables": [{"of": "From intermediate 1 over saddle 2.", "rates": [{"celsius": 1100, "log10_per_second": {"r²SCAN+rVV10": 7.9, "HSE06-D3(BJ)": 7.7, "rev-vdW-DF2": 8.4, "RPBE": 8.1, "ωB97M-V": 6.9}, "spread_in_decades": 1.5}, {"celsius": 1350, "log10_per_second": {"r²SCAN+rVV10": 8.8, "HSE06-D3(BJ)": 8.7, "rev-vdW-DF2": 9.2, "RPBE": 9.0, "ωB97M-V": 7.9}, "spread_in_decades": 1.3}, {"celsius": 1600, "log10_per_second": {"r²SCAN+rVV10": 9.5, "HSE06-D3(BJ)": 9.3, "rev-vdW-DF2": 9.9, "RPBE": 9.7, "ωB97M-V": 8.7}, "spread_in_decades": 1.2}]}, {"of": "Backwards from the path's end over saddle 2. The molecule can desorb instead, so this doesn't rank gases by how readily they react.", "rates": [{"celsius": 1100, "log10_per_second": {"r²SCAN+rVV10": null, "HSE06-D3(BJ)": 8.9, "rev-vdW-DF2": null, "RPBE": null, "ωB97M-V": null}}]}]}, "states": {"about": "All of these are r²SCAN+rVV10's, unless a key names another method. An atom's number is its place in the cell, and a bonded neighbour is any atom within about 1.3 times the sum of the covalent radii, which at a saddle can be a mere contact. Energies count from the surface before the step, with any arriving gas far away. An imaginary wavenumber is from DFT's curvature along a direction that the optimiser's model gave, so its size is a lower limit. Stiff vibrations are the harmonic ones above 1300 cm⁻¹, of the atoms around the reacting bonds alone. A slab's gap and edges are those of the whole thin slab at its k-points, surface states and underside included, so they aren't the material's own. Those points omit Γ, so they can overstate even the slab's gap, and serve only to compare states. Where a molecule has no bound empty level, its LUMO is a state of its box. The dipole is the whole cell's, and is positive where its positive end is on top.", "in_order": [{"state": "the surface before the step", "is": "a minimum", "energy_eV": 0.0, "lengths_Å": {"C115–H113": 3.05, "Ga114–C115": 1.96, "Al2–H113": 1.7}, "bonded_neighbours_Å": {"Al2": "H113 1.70, N23 1.86, N22 1.87, N6 1.88", "H113": "Al2 1.70, Ga114 1.88", "Ga114": "H113 1.88, C119 1.96, C115 1.96, N6 2.00", "C115": "H116 1.09, H117 1.09, H118 1.09, Ga114 1.96"}, "bader_charges_e": {"Al2": 2.47, "H113": -0.7, "Ga114": 1.36, "C115": -0.39}, "gap_eV": {"r²SCAN+rVV10": 3.43, "HSE06-D3(BJ)": 4.19}, "band_edges_from_the_vacuum_eV": {"r²SCAN+rVV10": {"highest_filled": -5.98, "lowest_empty": -2.55}, "HSE06-D3(BJ)": {"highest_filled": -6.49, "lowest_empty": -2.29}}, "dipole_e_Å": 0.85}, {"state": "the path's start", "is": "a minimum", "energy_eV": -0.04, "lengths_Å": {"C115–H113": 2.87, "Ga114–C115": 2.17, "Al2–H113": 1.6}, "bonded_neighbours_Å": {"Al2": "H113 1.60, N23 1.89, N22 1.91, N6 1.91", "H113": "Al2 1.60", "Ga114": "C119 1.94, C115 2.17, N5 2.01, N6 2.09", "C115": "H117 1.09, H118 1.09, H116 1.12, Al1 2.16, Ga114 2.17"}, "bader_charges_e": {"Al2": 2.45, "H113": -0.77, "Ga114": 1.45, "C115": -0.74}, "gap_eV": {"r²SCAN+rVV10": 3.27, "HSE06-D3(BJ)": 4.01}, "dipole_e_Å": 1.07, "other_bonds_since_the_reactants": "Al1–C115 and N5–Ga114 formed, and H113–Ga114 parted"}, {"state": "saddle 1", "is": "a saddle", "energy_eV": 0.0, "lengths_Å": {"C115–H113": 2.96, "Ga114–C115": 2.58, "Al2–H113": 1.61}, "angles_deg": {"Ga114–C115–H113": 61, "Al2–H113–C115": 95}, "imaginary_wavenumber_per_cm": 64, "bonded_neighbours_Å": {"Al2": "H113 1.61, N23 1.89, N22 1.89, N6 1.93", "H113": "Al2 1.61", "Ga114": "C119 1.93, N5 1.97, N6 2.02", "C115": "H117 1.09, H118 1.10, H116 1.10, Al1 2.02"}, "bader_charges_e": {"Al2": 2.45, "H113": -0.77, "Ga114": 1.46, "C115": -0.78}, "gap_eV": {"r²SCAN+rVV10": 3.22, "HSE06-D3(BJ)": 3.98}, "dipole_e_Å": 1.04, "other_bonds_since_the_reactants": "Al1–C115 and N5–Ga114 formed, and H113–Ga114 parted"}, {"state": "intermediate 1", "is": "a minimum", "energy_eV": -0.2, "lengths_Å": {"C115–H113": 2.76, "Ga114–C115": 3.19, "Al2–H113": 1.81}, "bonded_neighbours_Å": {"Al2": "H113 1.81, N22 1.84, N6 1.87, N23 1.87", "H113": "Ga114 1.76, Al2 1.81", "Ga114": "H113 1.76, C119 1.94, N6 2.02, N5 2.05", "C115": "H116 1.09, H117 1.10, H118 1.10, Al1 1.98"}, "bader_charges_e": {"Al2": 2.47, "H113": -0.64, "Ga114": 1.43, "C115": -0.7}, "gap_eV": {"r²SCAN+rVV10": 3.26, "HSE06-D3(BJ)": 4.03}, "dipole_e_Å": 0.98, "other_bonds_since_the_reactants": "Al1–C115 and N5–Ga114 formed"}, {"state": "saddle 2", "is": "a saddle", "energy_eV": 1.41, "lengths_Å": {"C115–H113": 1.44, "Ga114–C115": 3.19, "Al2–H113": 2.75}, "angles_deg": {"Ga114–C115–H113": 20, "Al2–H113–C115": 142}, "imaginary_wavenumber_per_cm": 1089, "bonded_neighbours_Å": {"Al2": "N22 1.84, N6 1.84, N23 1.87", "H113": "Ga114 1.90, Al1 1.96", "Ga114": "H113 1.90, C119 1.98, N6 2.06, N5 2.32", "C115": "H116 1.09, H117 1.09, H118 1.10, Al1 2.13"}, "bader_charges_e": {"Al2": 2.38, "H113": -0.03, "Ga114": 0.76, "C115": -0.58}, "gap_eV": {"r²SCAN+rVV10": 2.52, "HSE06-D3(BJ)": 3.02}, "dipole_e_Å": 1.06, "other_bonds_since_the_reactants": "Al1–H113, Al1–C115 and N5–Ga114 formed"}, {"state": "the path's end", "is": "a minimum", "energy_eV": 0.53, "lengths_Å": {"C115–H113": 1.1, "Ga114–C115": 4.11, "Al2–H113": 3.76}, "bonded_neighbours_Å": {"Al2": "N23 1.86, N22 1.86, N6 1.87", "H113": "C115 1.10", "Ga114": "C119 1.99, N6 2.01", "C115": "H116 1.09, H118 1.09, H117 1.10, H113 1.10"}, "bader_charges_e": {"Al2": 2.37, "H113": 0.04, "Ga114": 0.4, "C115": -0.16}, "gap_eV": {"r²SCAN+rVV10": 2.72, "HSE06-D3(BJ)": 3.24}, "dipole_e_Å": 1.14, "other_bonds_since_the_reactants": "H113–Ga114 parted"}, {"state": "the surface after the step", "is": "a minimum", "stiff_vibrations_per_cm": [1434, 1452, 2968, 3043, 3125], "bonded_neighbours_Å": {"Al2": "N23 1.86, N22 1.86, N6 1.87", "Ga114": "C119 1.98, N6 2.02"}, "bader_charges_e": {"Al2": 2.37, "Ga114": 0.4}, "gap_eV": {"r²SCAN+rVV10": 2.66, "HSE06-D3(BJ)": 3.19}, "band_edges_from_the_vacuum_eV": {"r²SCAN+rVV10": {"highest_filled": -5.06, "lowest_empty": -2.39}, "HSE06-D3(BJ)": {"highest_filled": -5.31, "lowest_empty": -2.12}}, "dipole_e_Å": 0.95}, {"state": "the leaving gas", "is": "a molecule of CH₄", "lengths_Å": {"C115–H113": 1.09}, "bonded_neighbours_Å": {"H113": "C115 1.09", "C115": "H118 1.09, H116 1.09, H113 1.09, H117 1.09"}, "bader_charges_e": {"H113": -0.01, "C115": 0.02}, "homo_lumo_gap_eV": {"r²SCAN+rVV10": 9.74, "HSE06-D3(BJ)": 10.18}}]}, "structures": {"about": "Positions in Å of the reacting groups and the atoms that hold them, with the vacuum along +z. The slab is periodic in its plane, so two bonded atoms may be printed a cell apart. The minima and saddles are r²SCAN+rVV10's.", "the path's start": "Al1 1.63 2.52 13.71; Al2 4.69 2.41 13.82; N5 1.63 4.39 13.70; N6 4.49 4.31 13.82; N22 3.13 1.87 12.86; N23 6.22 1.87 12.85; H113 4.87 1.99 15.35; Ga114 2.94 4.25 15.22; C115 2.06 2.36 15.81; H116 1.83 1.34 15.42; H117 2.87 2.09 16.49; H118 1.20 2.68 16.40; C119 3.05 5.44 16.75", "saddle 1": "Al1 1.60 2.47 13.79; Al2 4.66 2.41 13.81; N5 1.66 4.39 13.74; N6 4.50 4.34 13.81; N22 3.12 1.87 12.86; N23 6.20 1.87 12.88; H113 4.71 2.07 15.38; Ga114 3.01 4.33 15.18; C115 1.78 2.15 15.78; H116 1.75 1.05 15.73; H117 2.61 2.33 16.46; H118 0.87 2.51 16.28; C119 3.11 5.10 16.95", "saddle 2": "Al1 1.57 2.48 13.79; Al2 4.58 2.53 13.66; N5 1.66 4.33 13.79; N6 4.60 4.38 13.69; N22 3.08 1.85 12.85; N23 6.17 1.88 12.93; H113 2.53 2.48 15.49; Ga114 3.39 4.17 15.34; C115 1.29 1.80 15.78; H116 1.88 1.32 16.57; H117 0.67 2.58 16.25; H118 0.68 0.98 15.39; C119 3.41 5.82 16.43", "the path's end": "Al1 1.56 2.58 13.62; Al2 4.66 2.48 13.70; N5 1.57 4.35 13.73; N6 4.66 4.35 13.67; N22 3.10 1.86 12.90; N23 6.20 1.85 12.87; H113 1.54 1.06 15.25; Ga114 4.78 3.97 15.64; C115 1.31 1.80 16.04; H116 2.12 1.74 16.77; H117 1.22 2.86 15.75; H118 0.36 1.49 16.48; C119 4.79 5.81 16.41"}, "notes_on_the_results": {"doubts": ["As relaxed, the path's start differs from the surface as it was built and described: it has gained 1 Al–C bond and 1 N–Ga bond.", "The barrier counts from intermediate 1, in which a bond has already changed, and which lies 0.20 eV below the surface from which the reaction energy counts."]}, "run_times": ["relaxations with the learned potential PET-MAD and D3(BJ) (122 atoms): 99 s on 8 vCPUs (Intel Xeon).", "search for the step's paths with the learned potential PET-MAD and D3(BJ) (122 atoms): 2,472 s on 16 vCPUs (Intel Xeon).", "r²SCAN+rVV10 relaxation in our DFT code, with the learned potential PET-MAD choosing the steps, 4 runs (117 to 122 atoms): 76 to 260 s each on 16 vCPUs (Intel Xeon).", "r²SCAN+rVV10 single point in our DFT code, with a search for lower electronic states, 11 runs (117 to 122 atoms): 98 to 334 s each on 16 vCPUs (AMD EPYC, Intel Xeon).", "r²SCAN+rVV10 search for saddles and their ends in our DFT code, with the learned potential PET-MAD choosing the steps (122 atoms): 10,010 s on 16 vCPUs (Intel Xeon).", "search for the lowest product with the learned potential PET-MAD and D3(BJ) (122 atoms): 177 s on 16 vCPUs (Intel Xeon).", "r²SCAN+rVV10 relaxation of a molecule in our DFT code, with the learned potential PET-MAD choosing the steps (5 atoms): 21 s on 8 vCPUs (Intel Xeon).", "r²SCAN+rVV10 single point of a molecule in our DFT code, with a search for lower electronic states (5 atoms): 18 s on 8 vCPUs (Intel Xeon).", "rev-vdW-DF2 single point in our DFT code, with a search for lower electronic states, 2 runs (117 to 122 atoms): 83 to 182 s each on 16 vCPUs (Intel Xeon).", "RPBE single point in our DFT code, with a search for lower electronic states, 2 runs (117 to 122 atoms): 81 to 139 s each on 16 vCPUs (AMD EPYC, Intel Xeon).", "HSE06-D3(BJ) single point in our DFT code, with a search for lower electronic states, 2 runs (117 to 122 atoms): 19 to 41 s each on one H100.", "ωB97M-V single point in our DFT code, with a search for lower electronic states, 2 runs (117 to 122 atoms): 47 to 50 s each on one H100.", "rev-vdW-DF2 single point of a molecule in our DFT code, with a search for lower electronic states (5 atoms): 17 s on 8 vCPUs (Intel Xeon).", "RPBE single point of a molecule in our DFT code, with a search for lower electronic states (5 atoms): 7 s on 8 vCPUs (Intel Xeon).", "HSE06-D3(BJ) single point of a molecule in our DFT code, with a search for lower electronic states (5 atoms): 18 s on 8 vCPUs (Intel Xeon).", "ωB97M-V single point of a molecule in our DFT code, with a search for lower electronic states (5 atoms): 51 s on 8 vCPUs (Intel Xeon).", "rev-vdW-DF2 single points on 6 structures in our DFT code, with a search for lower electronic states (122 atoms): 850 s on 16 vCPUs (Intel Xeon).", "RPBE single points on 6 structures in our DFT code, with a search for lower electronic states (122 atoms): 961 s on 16 vCPUs (Intel Xeon).", "HSE06-D3(BJ) single points on 6 structures in our DFT code, with a search for lower electronic states (122 atoms): 101 s on one H100.", "ωB97M-V single points on 6 structures in our DFT code, with a search for lower electronic states (122 atoms): 319 s on one H100.", "r²SCAN+rVV10 force constants by finite differences in our DFT code, 7 runs (117 to 122 atoms): 756 to 2,230 s each on 16 vCPUs (AMD EPYC, Intel Xeon).", "r²SCAN+rVV10 force constants by finite differences in our DFT code (5 atoms): 85 s on 8 vCPUs (Intel Xeon)."]}